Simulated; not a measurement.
{"formula": "LiSrLaS3", "space_group": "Pnma", "property": "refractive index and optical absorption", "method": {"name": "r²SCAN by independent particles, moved to HSE06's gap, without excitons, local fields, phonons or spin–orbit coupling", "program": "dft", "known_error": "In our tests on 54 crystals with direct gaps over 1.2 eV, it missed the refractive index measured below the gap by 3% on average, while Abbe numbers were about a quarter too high, and absorption near the edge was often only half the measured."}, "notes": ["r²SCAN misplaces the f levels of La, so the transitions from or to them are unreliable.", "The onsets share the error of HSE06's gap. In our tests on 150 semiconductors to which it gave 1 to 4 eV, HSE06 missed the measured gap by 0.3 eV on average, and was up to about 1 eV too narrow in ionic ones.", "The remaining notes are on the crystal's structure and ground state.", "The gap in r²SCAN is typically 20 to 30% too narrow, by our tests."], "values": {"refractive_index_at_long_wavelengths": 2.3, "electronic_permittivity": 5.3, "refractive_index_at_589_nm": 2.42, "refractive_index_at_589_nm_by_polarisation": {"along a": 2.43, "along b": 2.39, "along c": 2.44}, "birefringence_at_long_wavelengths": 0.034, "birefringence_at_589_nm": 0.049, "abbe_number": 14, "onset_of_direct_absorption_at_1_per_μm_eV": 3.25, "onset_above_band_gap_eV": 0.43, "onset_of_direct_absorption_at_10_per_μm_eV": 3.73, "direct_absorption_at_589_nm_per_μm": 0, "efficiency_of_an_ideal_solar_cell_0.5_μm_thick_by_direct_absorption_percent": 2.7}, "structure": {"cell": {"a": 11.302, "b": 4.205, "c": 11.574}, "sites": [["Li", "4c", 0.249, 0.25, 0.2106], ["Sr", "4c", 0.3226, 0.25, 0.4927], ["La", "4c", 0.4908, 0.25, 0.8199], ["S", "4c", 0.0508, 0.25, 0.1432], ["S", "4c", 0.2262, 0.25, 0.8029], ["S", "4c", 0.384, 0.25, 0.0564]], "relaxed_in": "r²SCAN", "starting_structure": "a calculated one from the Open Quantum Materials Database"}, "ground_state": {"method": "r²SCAN", "program": "dft", "energy_above_hull_meV_per_atom": 0, "magnetic_order": "none"}, "notes_on_the_results": {"notes": ["Every transition is moved up by 0.49 eV, which makes the least direct gap 2.81 eV, as in HSE06. That is also its band gap.", "The transition across r²SCAN's least direct gap, at Γ, is forbidden or nearly so: its Kane energy 2|p|²/m is under 0.01 eV. The first transition at that point whose mean Kane energy is 1 eV or more lies 0.79 eV higher.", "Direct absorption that is under 1 per μm, but can still matter in a thick piece, begins at the least direct gap of 2.81 eV.", "Some polarisation reaches 1 per μm at 3.20 eV, and at 3.45 eV all of them do, a spread of 0.26 eV. By axis, it is first reached at 3.24 eV along a, 3.45 eV along b and 3.20 eV along c.", "Up to 10 eV, the mean ε₂, smoothed by 0.1 eV, has peaks of 6.4 at 4.7 eV and 9.4 at 7.0 eV.", "Sunlight (AM1.5G) offers 3.0 mA/cm² above the band gap of 2.81 eV, of which a film 500 nm thick on a mirror, with no reflection at its front, absorbs 1.2. With only the radiative loss of a perfect absorber with that gap, a film's efficiency would be 2.7%."]}, "run_times": {"this_property": ["HSE06 single point with band energies (24 atoms, 24 k-points, bands at 3 k-points): 55 s on 32 vCPUs (Intel Xeon).", "r²SCAN single point with independent-particle optics (24 atoms, 32 k-points, 254 bands, k·p interpolation between the k-points): 6.2 min on 4 vCPUs (Intel Xeon).", "r²SCAN single point with independent-particle optics (24 atoms, 32 k-points, 1 k-point for the optics, 109 empty bands): 99 s on 4 vCPUs (Intel Xeon).", "Together these used 61 vCPU-minutes."]}}